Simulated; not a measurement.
{"formula": "Li3VF6", "space_group": "Pna2_1", "property": "band gap", "method": {"name": "HSE06, without phonons or spin–orbit coupling", "program": "dft", "known_error": "In our tests on 44 magnetic insulators of 3d metals, HSE06 missed the measured gap, mostly an edge of absorption, by 0.7 eV on average, and was usually too wide."}, "notes": ["The least direct gap is taken within one spin.", "Excitations within a partly filled d shell can absorb light far below this gap.", "Coordinates of k are in the reciprocal axes of the conventional cell.", "The remaining notes are on the crystal's structure and ground state.", "r²SCAN+U can choose the wrong magnetic order, or give one to a crystal that really has none."], "caution": "The crystal's structure or ground state is in some doubt; see the notes after the results.", "values": {"band_gap_eV": 3.67, "gap_type": "indirect, but nearly direct", "valence_top_at": "zone-boundary point k = (0, 0.5, 0.5)", "conduction_bottom_at": "Γ", "least_direct_gap_eV": 3.69, "least_direct_gap_at": "Γ", "sizes_of_the_largest_moments_within_atomic_spheres_μB": {"V": 1.53}}, "structure": {"cell": {"a": 9.477, "b": 8.46, "c": 5.01}, "sites": [["Li", "4a", 0.1014, 0.0559, 0], ["Li", "4a", 0.1246, 0.6351, 0.4931], ["Li", "4a", 0.1496, 0.4473, 0.9959], ["V", "4a", 0.1288, 0.2593, 0.498], ["F", "4a", 0.0097, 0.4191, 0.6779], ["F", "4a", 0.0202, 0.0918, 0.6519], ["F", "4a", 0.0221, 0.2555, 0.1669], ["F", "4a", 0.2311, 0.4389, 0.3495], ["F", "4a", 0.241, 0.2639, 0.82], ["F", "4a", 0.2505, 0.1072, 0.3135]], "relaxed_in": "r²SCAN+U (U = 1 eV on V)", "starting_structure": "a calculated one from the Materials Cloud three-dimensional crystals database, as copied in the data set Massive Atomic Diversity"}, "ground_state": {"method": "r²SCAN+U", "program": "dft", "energy_above_hull_meV_per_atom": 0, "band_gap_eV": 1.85, "magnetic_order": "ferromagnetic", "kind_of_order_is_decided_in_this_method": false}, "notes_on_the_results": {"notes": ["Both edges belong to the majority spin.", "The remaining notes are on the crystal's structure and ground state.", "The magnetic order is undecided, since the lowest states are too close to rank with confidence.", "The gap depends on the order: in r²SCAN+U and on the same k-points, another state, with opposed spins and no net moment, has a gap that is 0.06 eV wider."]}, "run_times": {"this_property": ["HSE06 single point with band energies (40 atoms, 24 k-points, bands at 5 k-points, spin-polarised): 5.4 min on 16 vCPUs (AMD EPYC)."]}}